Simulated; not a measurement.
{"formula": "Ge2Te2S", "space_group": "Cmc2_1", "property": "lattice thermal conductivity", "of": {"temperature_K": 300}, "method": {"name": "harmonic phonons by finite displacements in r²SCAN+rVV10", "program": "Our DFT code for the forces and phonopy 4.13 for the interpolation, with our own scripts for the force constants and sums", "known_error": "In our tests of r²SCAN, 11 of 136 crystals with a measured structure had an imaginary mode, and in 7 crystals whose lowest mode was at 20i to 73i cm⁻¹, VASP's lay within 9 cm⁻¹ of it."}, "notes": ["The electrons are smeared by 0.15 eV, which weakens any anomaly that comes from the Fermi surface.", "In a metal an imaginary mode can depend on the functional: in our test on a compound without moments, one of about 70i cm⁻¹ in r²SCAN was a real 75 in PBEsol.", "The k-points can move a metal's low modes far: in our tests a denser mesh raised one by half in one metal, and made a large imaginary one real in another.", "Wavevectors q are in the reciprocal axes of the conventional cell. After ≡ comes the shortest equivalent one.", "The values leave out spin–orbit coupling."], "caution": "Some of these results are doubtful; see the notes after them.", "structure": {"cell": {"a": 3.871, "b": 22.882, "c": 5.78}, "sites": [["Ge", "4a", 0, 0.1069, 0], ["Ge", "4a", 0, 0.3098, 0.083], ["Te", "4a", 0, 0.2991, 0.6014], ["Te", "4a", 0, 0.485, 0.4793], ["S", "4a", 0, 0.1199, 0.5978]], "relaxed_in": "r²SCAN+rVV10", "starting_structure": "a calculated one from the Alexandria database"}, "values": {"conductivity_W_per_m_K": null}, "ground_state": {"method": "r²SCAN+rVV10", "program": "our DFT code", "energy_above_hull_meV_per_atom": 102, "magnetic_order": "none"}, "notes_on_the_results": {"notes": ["No conductivity was calculated, since the Boltzmann equation needs every phonon to be real.", "The imaginary modes weren't calculated again with more k-points, although too few can make one where the bands are steep.", "There are imaginary modes at 2 of the 6 wavevectors that were calculated. The lowest calculated mode is 40i cm⁻¹ at the zone-boundary point q = (1, 0, 0) ≡ (0, 1, 0). It has 77% of its kinetic energy on Te and 19% on Ge, and moves the atoms mostly along c. Te moves furthest. So the crystal, as calculated, would distort at 0 K, unless zero-point motion prevents it. Heat can make such a structure stable, which harmonic phonons can't show."]}, "run_times": {"this_property": ["Our DFT code, r²SCAN+rVV10 single point, 81 runs: from 16 s (10 atoms, 224 k-points) to 78 s (20 atoms, 112 k-points) on 16 vCPUs (AMD EPYC), summing to 56 min.", "phonopy, phonon spectrum and thermal properties from given force constants (10 atoms): 2 s on 4 vCPUs (Intel Xeon).", "phonopy, phonon density of states from given force constants (10 atoms): 1 s on 4 vCPUs (Intel Xeon).", "Together these used 15 vCPU-hours."]}}